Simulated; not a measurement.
{"formula": "Ti3VN4", "space_group": "Pm-3m", "property": "dilute substitutional solute", "of": {"solute": "Pt"}, "method": {"name": "r²SCAN supercell, relaxed in a fixed cell and corrected for its strain", "program": "dft", "known_error": "In pure non-magnetic metals, plain r²SCAN missed 22 measured heats of solution by 0.13 eV on average and up to 0.5, 32 changes of volume by 0.6 Å³ and up to 3.8, with transition metals' the worst, and 18 bindings with a vacancy by 0.07 eV and up to 0.2, and all three heats at saturation were 0.3 to 0.7 eV too high; no compound was checked; no magnet was checked in this functional."}, "notes": ["Those differ slightly, which adds to the error of any difference between the runs, and can by itself fail a check.", "One atom of Pt took the place of one of N or V or Ti in an antiferromagnetic supercell of 96 atoms that repeats every 10.3 Å, and the atoms were relaxed in the fixed cell. Each of four unlike sites was calculated.", "No site between the atoms was calculated. Each relaxation kept its starting symmetry, so a lower form with less would have been missed. Zero-point motion and the entropy of vibrations are left out.", "An element's sites are numbered in the order in which the structure lists them.", "The remaining notes are on the crystal's structure and ground state.", "r²SCAN can give a metal moments that are too large, or that the real one lacks, and can choose the wrong order."], "caution": "Some of these results are doubtful; see the notes after them.", "structure": {"cell": {"a": 4.22}, "sites": [["Ti", "3c", 0, 0.5, 0.5], ["V", "1a", 0, 0, 0], ["N", "1b", 0.5, 0.5, 0.5], ["N", "3d", 0.5, 0, 0]], "relaxed_in": "r²SCAN", "starting_structure": "an ordered model of a disordered alloy, made by putting other elements into a structure from the Materials Project or the Crystallography Open Database and relaxing it with the learned potential PET-OMat"}, "values": {"replaces": "N", "site": ["N", "3d", 0.5, 0, 0], "heat_of_solution_from_its_element_eV": 4.62, "chemical_potential_of_the_replaced_atom_for_that_heat_from_its_element_eV": -2.14, "replaces_at_saturation": "V", "heat_of_solution_at_saturation_eV": 5.06, "change_of_volume_Å3_per_solute_atom": 15.0}, "ground_state": {"method": "r²SCAN", "program": "dft", "energy_above_hull_meV_per_atom": 1, "magnetic_order": "antiferromagnetic"}, "notes_on_the_results": {"notes": ["Its heat of solution on N2 is 4.62 eV, counted from fcc Pt (space group Fm-3m). That is for the growth of the host that favours the solute most, with a chemical potential, counted from the element at 0 K, of −2.14 eV for N, in equilibrium with solid TiN from the Materials Project and solid V₂N from the Materials Project. It would be 4.79 eV on V, 4.91 eV on N1 and 5.14 eV on Ti, in the growth that favours each. So those differences aren't site preferences. In a growth in which the host is poorest in N, the Pt prefers the site of N2 to that of V by 1.28 eV. In a growth in which the host is poorest in V, the Pt prefers the site of V to that of Ti by 0.35 eV. In a growth in which the host is poorest in Ti, the Pt prefers the site of V to that of Ti by 0.35 eV. At saturation the heat on V is 5.06 eV, with chemical potentials, counted from the elements at 0 K, of −0.27 eV for Pt and −1.68 eV for V, in equilibrium with N₂ gas at 1000 K and 1 bar, solid TiN from the Materials Project and solid TiPt₃ from the Materials Project. The higher that is, the less dissolves.", "Relaxing moves the nearest atoms: 4 Ti by 0.26 Å outwards on average; 2 V by 0.26 Å outwards on average. By the cell's stress and the host's bulk modulus, each atom of Pt would swell the crystal by 15.0 Å³, or 160% of a mean atom's volume. For the fixed cell's strain, 0.15 eV has been taken off its energy there. For so large a misfit, larger cells changed the heats by up to 0.2 eV in our tests. The Pt has next to no moment."]}, "run_times": {"this_property": ["Choice of a supercell: 2 s on 16 vCPUs (AMD EPYC).", "r²SCAN single point, 12 runs (spin-polarised): from 32 s (16 atoms, 1,152 k-points) to 13 min (96 atoms, 192 k-points) on 16 vCPUs (AMD EPYC), summing to 41 min.", "r²SCAN single point, 2 runs (96 atoms, 192 k-points, spin-polarised): 8.2 to 11 min each on 32 vCPUs (AMD EPYC).", "r²SCAN relaxation in a fixed cell, 8 runs (96 atoms, 3×3×3 k-mesh, spin-polarised): from 91 s (4 steps) to 7.3 min (6 steps) on 16 vCPUs (AMD EPYC), summing to 32 min.", "r²SCAN single point (96 atoms, 3×3×3 k-mesh, spin-polarised): 3.5 min on 16 vCPUs (AMD EPYC).", "Together these used 30 vCPU-hours.", "Its runs, timed or not, include those on the perfect crystal, but not any shared ones behind its elements' energies and its competing phases."]}}